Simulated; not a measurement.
{"material": "amorphous SiO₂/largely crystalline HfO₂ with an oxide layer of 50% Bi and 50% Rb", "family": "dipole layers between amorphous silica and largely crystalline hafnia", "design": {"dopant": "Rb", "codopant": "Bi", "share": 50}, "added_cations_1e14_per_cm2": {"Bi": 3.63, "Rb": 3.63}, "method": "Learned potentials made this structure. NEP89 quenched the two films, and PET-MAD relaxed them, and then, with every mass set to 25 u, melted the middle of the stack at 5000 K, held it at 3200 K for 4.5 ps, cooled it to 1400 K in 9 ps and then to 100 K, and relaxed it. r²SCAN at 500 eV (PAW, Γ point, dipole correction) then relaxed it for up to 12 steps, towards 0.12 eV/Å. Atoms tagged 0 stayed where the potentials put them, and those tagged 2 moved as one body. The undoped stacks' and crystalline oxides' values were calculated beforehand in the DFT code, with the same PAW files. A threshold shift is the vacuum step of a blank, which is the same stack with a layer of HfO₂, less this stack's.", "check_against_measurements": "This method missed its check: for six elements, differences between mean shifts were 0.32 V off, where 0.25 was allowed and predicting no change gives 0.44. That supports a large change's direction, and not its size. The other quantities are unchecked. No measured shift was compared for Bi. No measured shift was compared for Rb.", "limits": "There is no silicon channel, gate metal or fixed charge, and the layer was put at the interface by hand. The potentials have no explicit long-range electrostatics. PET-MAD's energies favour large dipoles more than r²SCAN's do, so it probably exaggerates differences between layers. The slab's free faces can set its gap. The melt's height is fixed by an assumed volume for each oxide, which the added thickness mostly repeats.", "note": "This is one small glass. Its step scatters from glass to glass by 0.6 to 1.2 V, depending on the layer, so only the mean of many is a prediction. A state's shares are as the DFT code divides it among the atoms, and another division would give other shares.", "zero_of_the_shifts": "The blank only adds HfO₂ to HfO₂, which should shift nothing, yet its vacuum step lies 0.26 ± 0.05 V from that of the stack with no layer, for an unknown cause. So the zero of these shifts is unsure by about that much, and those from the blank were mostly more negative than the measured ones.", "threshold_shift_of_all_cells_V": {"mean": -1.422, "standard_error": 0.084, "cells": 125, "mean_from_the_stack_with_no_layer": -1.171}, "r2SCAN": {"vacuum_step_hafnia_less_silica_eV": -0.041, "slab_gap_eV": 3.356, "highest_filled_state_shares": {"Si": 0.0, "O": 0.94, "Hf": 0.06, "Bi": 0.0, "Rb": 0.0}, "lowest_empty_state_shares": {"Si": 0.02, "O": 0.45, "Hf": 0.04, "Bi": 0.46, "Rb": 0.03}, "threshold_shift_V": -1.5, "largest_force_left_eV_per_angstrom": 0.085, "dopants": {"Bi": {"effective_coordination_number": 3.5, "oxygen_bond_angstrom": 2.182, "share_of_its_oxygens_on_Si": 0.36, "share_of_its_oxygens_on_Hf": 0.71}, "Rb": {"effective_coordination_number": 5.98, "oxygen_bond_angstrom": 3.013, "share_of_its_oxygens_on_Si": 0.65, "share_of_its_oxygens_on_Hf": 0.39}}, "Si_O_Si_bridges": 41, "oxygens_on_one_Si": 15, "O_O_bonds": 0}, "structure_from_the_learned_potentials": {"cell_angstrom": [10.5, 10.5, 30.0], "elements": "Si O Si O O O O Si Si Si O Si Si O O O O O Si O O O Si Si O O Si O O Si Si O Si O O O O O Si O O Si O O O O O Si Si O O O O Si Si O O O O O O Si Si O O O O Si O Si O O O Hf Hf O Hf Hf O Hf Hf O O O O O O O O O Hf Hf Hf O O O O O O O Hf Hf Hf Hf O O O O Hf O O O Hf O O Hf O O O O O Hf O O O O O Hf O O O O Hf O Hf Hf Hf Hf O O O O O Hf Bi O O Bi O Rb O Bi O O Rb O Rb Bi O Rb", "tags": "1111100100001101100111010101011000010011100001010010110000011100101110112221112112112111112221111212111212121111121222121121221211121111121112211111111111111111", "positions_angstrom": [[7.257, 6.756, 9.971], [0.604, 0.126, 12.089], [1.373, 4.132, 10.582], [9.134, 9.905, 18.895], [5.434, 2.132, 10.365], [4.228, 0.771, 6.102], [3.615, 0.023, 8.457], [10.339, 6.749, 10.216], [8.544, 1.323, 6.218], [1.654, 8.799, 6.722], [7.317, 7.693, 6.199], [6.32, 3.353, 6.254], [5.274, 7.141, 11.215], [7.431, 1.835, 12.392], [10.498, 6.438, 8.643], [6.389, 5.881, 11.098], [8.755, 6.709, 10.543], [3.289, 8.769, 6.553], [4.272, 9.977, 7.072], [8.865, 9.345, 12.18], [5.133, 4.067, 19.389], [7.713, 8.007, 17.296], [1.027, 1.058, 5.933], [6.0, 3.2, 9.253], [3.034, 5.487, 8.119], [2.812, 1.467, 12.555], [7.544, 6.204, 6.842], [0.37, 8.157, 10.824], [8.376, 9.32, 8.082], [2.952, 1.636, 14.204], [7.038, 1.87, 10.897], [3.107, 3.1, 7.228], [0.102, 6.146, 7.063], [7.594, 2.522, 5.669], [7.888, 10.376, 5.802], [7.492, 3.233, 9.978], [9.104, 5.886, 6.535], [1.35, 9.315, 8.264], [1.537, 1.356, 11.591], [9.864, 10.422, 9.88], [0.499, 5.458, 11.01], [2.081, 4.222, 7.763], [1.308, 1.248, 7.539], [0.946, 4.78, 6.756], [2.177, 1.953, 5.155], [0.9, 2.882, 11.514], [8.712, 1.345, 7.862], [10.116, 9.582, 11.26], [7.343, 9.203, 6.802], [6.665, 4.953, 6.261], [4.582, 1.123, 17.866], [1.139, 9.95, 5.675], [6.357, 8.094, 10.306], [3.807, 5.356, 9.555], [8.544, 0.18, 8.986], [5.803, 9.532, 7.194], [6.145, 2.661, 7.732], [0.892, 7.412, 6.414], [7.179, 6.339, 8.421], [7.357, 0.522, 10.002], [1.209, 3.712, 9.04], [5.259, 2.627, 18.454], [2.012, 0.276, 8.65], [4.918, 3.121, 5.417], [2.942, 4.542, 10.697], [10.025, 1.533, 5.573], [1.994, 0.926, 10.107], [8.45, 9.469, 17.454], [5.142, 4.544, 9.212], [3.613, 2.255, 5.928], [4.063, 6.815, 10.165], [9.157, 7.351, 14.3], [2.032, 9.661, 22.996], [9.038, 7.99, 24.126], [0.298, 5.553, 22.518], [0.633, 6.236, 20.49], [9.063, 2.662, 21.9], [8.188, 3.279, 16.527], [9.047, 4.564, 23.023], [8.627, 6.434, 15.989], [5.635, 7.803, 20.379], [7.288, 6.745, 24.254], [3.769, 3.55, 21.598], [7.28, 1.161, 21.695], [5.536, 1.597, 23.7], [9.435, 1.951, 15.656], [9.065, 4.804, 19.622], [1.981, 4.262, 18.364], [9.083, 1.775, 19.965], [6.961, 2.677, 18.343], [3.779, 0.262, 23.533], [7.28, 0.261, 23.545], [5.535, 7.998, 24.12], [7.322, 5.157, 17.283], [3.816, 0.966, 21.688], [6.646, 6.804, 15.117], [9.894, 3.612, 17.603], [3.79, 9.184, 24.836], [1.579, 9.569, 19.735], [9.038, 1.594, 23.716], [0.298, 0.623, 19.582], [0.257, 5.298, 18.665], [3.61, 0.397, 19.765], [3.798, 5.556, 22.516], [3.737, 6.216, 20.545], [2.037, 1.598, 23.698], [5.42, 6.783, 18.64], [2.027, 7.091, 22.319], [7.186, 4.801, 19.285], [2.119, 1.724, 19.966], [7.124, 10.015, 14.695], [0.856, 0.972, 17.74], [2.008, 2.631, 21.922], [5.548, 4.57, 23.013], [7.263, 0.13, 17.461], [0.277, 0.26, 23.543], [5.529, 7.09, 22.314], [3.788, 6.743, 24.257], [7.024, 6.262, 20.609], [0.284, 9.18, 24.845], [3.929, 8.932, 20.21], [5.697, 0.399, 15.98], [7.278, 9.182, 24.845], [2.266, 6.875, 18.474], [2.047, 4.568, 23.015], [0.288, 6.739, 24.263], [7.258, 3.669, 21.308], [7.303, 5.554, 22.516], [0.311, 3.616, 21.487], [5.405, 1.676, 19.961], [10.283, 6.414, 17.088], [5.537, 9.662, 22.984], [3.673, 5.342, 18.431], [4.453, 3.532, 17.233], [5.651, 7.375, 16.731], [7.396, 0.719, 19.585], [5.529, 2.662, 21.941], [2.034, 7.993, 24.125], [4.278, 0.823, 14.637], [6.46, 2.36, 15.713], [0.29, 1.076, 21.702], [9.041, 7.086, 22.318], [9.032, 9.657, 22.999], [2.144, 7.647, 20.282], [5.022, 4.088, 15.297], [1.588, 1.093, 14.86], [6.641, 9.433, 20.026], [1.01, 2.609, 16.554], [4.871, 9.111, 16.446], [1.79, 9.035, 16.643], [4.149, 5.991, 16.471], [7.35, 8.138, 13.445], [4.859, 7.682, 12.61], [8.708, 4.614, 15.162], [1.426, 5.826, 14.291], [3.186, 3.241, 14.53], [4.695, 10.283, 11.517], [9.261, 0.238, 14.474], [9.525, 9.589, 16.253], [8.506, 4.362, 12.496]]}, "structure_after_r2SCAN": {"cell_angstrom": [10.5, 10.5, 30.0], "elements": "Si O Si O O O O Si Si Si O Si Si O O O O O Si O O O Si Si O O Si O O Si Si O Si O O O O O Si O O Si O O O O O Si Si O O O O Si Si O O O O O O Si Si O O O O Si O Si O O O Hf Hf O Hf Hf O Hf Hf O O O O O O O O O Hf Hf Hf O O O O O O O Hf Hf Hf Hf O O O O Hf O O O Hf O O Hf O O O O O Hf O O O O O Hf O O O O Hf O Hf Hf Hf Hf O O O O O Hf Bi O O Bi O Rb O Bi O O Rb O Rb Bi O Rb", "tags": "1111100100001101100111010101011000010011100001010010110000011100101110112221112112112111112221111212111212121111121222121121221211121111121112211111111111111111", "positions_angstrom": [[7.258, 6.752, 9.978], [0.605, 0.121, 12.093], [1.4, 4.13, 10.592], [9.114, 9.937, 19.066], [5.436, 2.158, 10.346], [4.228, 0.771, 6.102], [3.615, 0.023, 8.457], [10.341, 6.74, 10.22], [8.544, 1.323, 6.218], [1.654, 8.799, 6.722], [7.317, 7.693, 6.199], [6.32, 3.353, 6.254], [5.279, 7.18, 11.204], [7.402, 1.883, 12.369], [10.498, 6.438, 8.643], [6.373, 5.896, 11.101], [8.757, 6.685, 10.541], [3.289, 8.769, 6.553], [4.272, 9.977, 7.072], [8.856, 9.334, 12.186], [5.137, 4.113, 19.474], [7.73, 8.036, 17.414], [1.027, 1.058, 5.933], [5.996, 3.226, 9.242], [3.034, 5.487, 8.119], [2.807, 1.425, 12.629], [7.544, 6.204, 6.842], [0.359, 8.156, 10.819], [8.376, 9.32, 8.082], [2.978, 1.595, 14.283], [7.043, 1.913, 10.866], [3.107, 3.1, 7.228], [0.102, 6.146, 7.063], [7.594, 2.522, 5.669], [7.888, 10.376, 5.802], [7.495, 3.265, 9.944], [9.104, 5.886, 6.535], [1.35, 9.315, 8.264], [1.566, 1.336, 11.612], [9.858, 10.421, 9.885], [0.507, 5.447, 11.0], [2.081, 4.222, 7.763], [1.308, 1.248, 7.539], [0.946, 4.78, 6.756], [2.177, 1.953, 5.155], [0.95, 2.873, 11.528], [8.712, 1.345, 7.862], [10.107, 9.582, 11.271], [7.343, 9.203, 6.802], [6.665, 4.953, 6.261], [4.624, 1.168, 17.949], [1.139, 9.95, 5.675], [6.376, 8.107, 10.291], [3.816, 5.38, 9.549], [8.544, 0.18, 8.986], [5.803, 9.532, 7.194], [6.145, 2.661, 7.732], [0.892, 7.412, 6.414], [7.179, 6.339, 8.421], [7.36, 0.55, 9.992], [1.228, 3.705, 9.048], [5.276, 2.676, 18.542], [2.012, 0.276, 8.65], [4.918, 3.121, 5.417], [2.966, 4.555, 10.693], [10.025, 1.533, 5.573], [2.005, 0.912, 10.118], [8.47, 9.491, 17.617], [5.146, 4.57, 9.184], [3.613, 2.255, 5.928], [4.075, 6.84, 10.146], [9.18, 7.498, 14.442], [2.034, 9.719, 23.103], [9.04, 8.048, 24.234], [0.301, 5.611, 22.625], [0.632, 6.27, 20.591], [9.065, 2.721, 22.011], [8.226, 3.322, 16.603], [9.05, 4.622, 23.131], [8.646, 6.477, 16.084], [5.62, 7.847, 20.483], [7.291, 6.803, 24.361], [3.771, 3.614, 21.706], [7.273, 1.222, 21.799], [5.538, 1.656, 23.808], [9.432, 1.95, 15.741], [9.063, 4.861, 19.666], [1.991, 4.284, 18.452], [9.088, 1.829, 20.076], [6.978, 2.72, 18.425], [3.781, 0.32, 23.64], [7.282, 0.32, 23.652], [5.538, 8.056, 24.227], [7.332, 5.197, 17.35], [3.852, 1.026, 21.8], [6.67, 6.858, 15.196], [9.937, 3.655, 17.657], [3.793, 9.242, 24.944], [1.516, 9.573, 19.87], [9.041, 1.652, 23.824], [0.302, 0.654, 19.725], [0.275, 5.351, 18.77], [3.658, 0.457, 19.899], [3.801, 5.614, 22.624], [3.755, 6.27, 20.638], [2.04, 1.656, 23.806], [5.44, 6.812, 18.732], [2.029, 7.149, 22.427], [7.18, 4.878, 19.383], [2.138, 1.743, 20.087], [7.229, 10.08, 14.797], [0.86, 1.026, 17.878], [2.011, 2.694, 22.04], [5.551, 4.628, 23.121], [7.302, 0.168, 17.55], [0.28, 0.318, 23.651], [5.531, 7.148, 22.421], [3.79, 6.801, 24.364], [7.033, 6.328, 20.712], [0.286, 9.238, 24.952], [3.902, 8.975, 20.31], [5.767, 0.424, 16.065], [7.28, 9.241, 24.952], [2.255, 6.9, 18.578], [2.05, 4.626, 23.122], [0.291, 6.797, 24.37], [7.262, 3.737, 21.398], [7.306, 5.612, 22.623], [0.312, 3.674, 21.59], [5.403, 1.75, 20.06], [10.305, 6.439, 17.17], [5.539, 9.721, 23.092], [3.682, 5.395, 18.528], [4.458, 3.58, 17.32], [5.673, 7.396, 16.819], [7.397, 0.785, 19.698], [5.532, 2.73, 22.057], [2.037, 8.051, 24.232], [4.32, 0.787, 14.697], [6.458, 2.424, 15.786], [0.298, 1.14, 21.816], [9.043, 7.145, 22.426], [9.034, 9.715, 23.106], [2.136, 7.688, 20.393], [5.038, 4.09, 15.375], [1.629, 1.056, 14.977], [6.579, 9.505, 20.105], [1.081, 2.654, 16.707], [4.935, 9.148, 16.532], [1.911, 9.134, 16.802], [4.137, 6.052, 16.558], [7.393, 8.226, 13.545], [4.853, 7.718, 12.596], [8.739, 4.664, 15.239], [1.64, 5.974, 14.709], [3.228, 3.196, 14.605], [4.899, 10.374, 11.825], [9.446, 0.182, 14.673], [9.608, 9.597, 16.472], [8.554, 4.357, 12.56]]}, "run_times": ["melt and quench of 2 cells with the learned potential PET-MAD, 64 runs (160 atoms): 1,852 to 6,949 s each on 4 vCPUs (AMD EPYC, Intel Xeon).", "r²SCAN relaxation, 125 runs (160 atoms): 99 to 931 s each on 16 vCPUs (AMD EPYC, Intel Xeon).", "HSE06 single point, 3 runs (160 atoms): 389 to 431 s each on 16 vCPUs (AMD EPYC)."]}